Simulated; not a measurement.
{"material": "amorphous Ge₅₆Ti₄₄ oxide", "nominal_atomic_percent": {"Ge": 18.67, "O": 66.67, "Ti": 14.67}, "how_its_cells_were_made": "The learned potential PET-MAD-S 1.6 cooled 6 melts of about 102 atoms (starting temperature 3200 to 3900 K) at 70 to 86 K/ps, with its pressure corrected to DFT's, to 45% of their starting temperature, and then to 300 K in a few ps. VASP, in r²SCAN+rVV10 without spin, then relaxed each glass's atoms and volume at 0 K. Springs kept the hot anions from pairing. So fast a quench leaves more disorder than a real glass has, and the composition may really crystallise or unmix.", "cell": "Number 4 of 6. One cell's values scatter about the glass's.", "atoms_in_the_cell": {"Ge": 19, "O": 68, "Ti": 15}, "structure": {"method": "A learned potential's quench, last relaxed in r²SCAN+rVV10 by our DFT code.", "cubic_cell_side_angstrom": 11.183, "positions_angstrom": {"Ge": [[2.56, 1.05, 3.16], [3.2, 5.91, 7.54], [5.9, 8.57, 2.52], [0.24, 8.27, 6.87], [5.55, 3.95, 6.38], [7.95, 10.78, 1.15], [9.93, 10.61, 3.62], [3.55, 0.52, 8.56], [5.66, 0.51, 3.64], [10.3, 2.82, 9.25], [1.49, 4.83, 4.86], [1.53, 6.9, 9.7], [5.88, 2.76, 9.05], [10.42, 6.71, 0.62], [2.11, 10.61, 5.88], [9.7, 5.27, 3.41], [4.95, 8.93, 5.4], [3.63, 0.37, 0.43], [8.34, 7.43, 7.48]], "O": [[4.5, 1.96, 8.37], [6.93, 4.84, 5.78], [9.64, 4.61, 5.25], [4.65, 4.94, 7.46], [9.4, 3.7, 10.47], [0.38, 5.55, 3.66], [5.53, 5.24, 3.56], [1.24, 7.56, 8.11], [4.36, 7.95, 2.11], [5.11, 7.25, 5.03], [5.32, 8.12, 10.27], [4.09, 9.95, 0.57], [6.58, 0.27, 2.12], [5.05, 4.04, 1.52], [2.66, 0.78, 10.12], [9.88, 1.11, 9.45], [2.65, 5.6, 9.2], [0.26, 7.57, 1.72], [0.59, 7.41, 5.43], [3.28, 9.41, 5.39], [7.88, 0.03, 7.67], [9.81, 3.28, 7.68], [6.77, 6.41, 0.49], [5.82, 9.67, 3.94], [4.56, 3.17, 5.23], [4.41, 10.25, 8.89], [4.92, 1.55, 0.39], [9.79, 8.4, 7.52], [8.01, 10.32, 10.61], [5.76, 2.27, 3.11], [2.99, 5.12, 4.01], [8.74, 2.12, 5.6], [9.79, 5.29, 1.48], [3.74, 6.19, 0.37], [5.85, 9.37, 6.81], [5.4, 4.11, 9.99], [2.27, 8.18, 10.6], [9.56, 7.09, 3.67], [9.32, 10.2, 2.03], [0.01, 9.48, 3.86], [9.8, 3.44, 3.0], [7.49, 3.76, 1.27], [10.5, 1.06, 3.71], [2.55, 3.51, 0.28], [7.21, 7.96, 8.75], [6.17, 0.71, 5.29], [7.9, 5.15, 3.42], [1.94, 5.3, 6.51], [8.29, 1.48, 0.99], [1.68, 0.43, 4.51], [0.77, 3.23, 5.06], [6.92, 9.13, 1.18], [0.84, 2.8, 9.48], [2.67, 0.58, 7.09], [0.17, 6.12, 10.44], [6.94, 7.26, 2.98], [2.16, 0.77, 1.41], [2.83, 2.73, 3.1], [8.68, 5.73, 7.76], [8.67, 10.53, 4.84], [7.69, 7.45, 5.86], [9.1, 7.63, 11.07], [7.05, 1.78, 9.86], [4.0, 7.52, 7.69], [6.71, 3.14, 7.51], [11.06, 2.37, 0.84], [4.03, 0.12, 3.18], [0.7, 9.96, 6.66]], "Ti": [[10.29, 2.64, 4.57], [6.65, 5.3, 2.05], [4.05, 4.53, 0.0], [7.88, 0.55, 5.92], [7.31, 7.86, 10.83], [6.37, 2.23, 1.38], [1.41, 2.23, 11.1], [8.22, 0.47, 9.36], [5.22, 8.64, 8.41], [9.39, 3.16, 1.02], [3.89, 8.09, 0.29], [8.63, 4.26, 6.7], [0.03, 7.65, 3.6], [6.75, 6.44, 4.67], [4.23, 3.89, 3.52]]}}, "density": {"method": "The volume that VASP's r²SCAN+rVV10 gave after the learned potential's quench.", "known_error": "It was 4% from the measured density (root mean square) in 45 oxide glasses and dense films.", "g_per_cm3": 3.78}, "thermal_conductivity": {"method": "Calculated by the harmonic theory of Allen and Feldman, in r²SCAN+rVV10 without spin, by our plane-wave PAW DFT code. That relaxed the cell's atoms again at its volume, to 0.003 eV/Å, and found its force constants by perturbation theory, at 500 eV and Γ. They were interpolated to 4×4×4 wavevectors, with the long-ranged forces of the Born charges. A mode's diffusivity sums its couplings to the others by the heat flux, and we gave that sum's delta function a Gaussian's standard deviation of 1.1 meV, which is four spacings of the lower half of the modes. The modes have Bose–Einstein statistics, and the structure is frozen at every temperature. Anharmonicity, the long free paths of sound waves, any electrons' heat and a film's interfaces are left out.", "known_error": "It usually reads low, and it failed its check on films. For about 55 bulk oxide glasses at room temperature, it gave a median 0.8 of the measured value, and 0.65 to 1.1 for eight in ten. About a quarter of those were measured as diffusivities, which we multiplied by our own heat capacities. For 19 oxide and nitride films the median was 0.8 too, but that range was 0.5 to 1.6, and it predicted the changes between one laboratory's films no better than assuming none. In–Zn and In–Ga–Zn oxides read 0.45 to 0.75, and no oxide of Hf or Zr could be checked. Other temperatures are nearly unchecked, and the cold values can be much lower still, as Si₃N₄'s was at 100 K.", "at_300_k_w_per_m_k": 0.775, "along_x_y_and_z_at_300_k_w_per_m_k": [0.704, 0.74, 0.88], "by_temperature_w_per_m_k": {"100 K": 0.417, "150 K": 0.558, "200 K": 0.654, "250 K": 0.723, "300 K": 0.775, "400 K": 0.843, "500 K": 0.883, "600 K": 0.909}}, "dielectric_response": {"method": "Perturbation theory in r²SCAN+rVV10 by our DFT code, on a shifted 2×2×2 mesh, with the ions' part from the harmonic modes at Γ. One soft mode can dominate that part in a cell.", "known_error": "These weren't themselves checked against measurements. In 356 oxide cells both constants were a median 2% above those of a method in VASP, whose static constant erred by about 25% against measured oxides. That one was 1.6 to 1.8 times too high for five of nine films with much La or Zr, and only 0.4 to 0.6 of the four highest measured constants, those of Nb₂O₅, SrTa₂O₆, LaLuO₃ and a bismuth borate.", "electronic_dielectric_constant": 3.63, "static_dielectric_constant": 11.5, "mean_born_charges_e": {"Ge": 3.77, "O": -2.07, "Ti": 4.63}}, "run_times": ["r²SCAN+rVV10 relaxation, perturbation theory with a field and Allen–Feldman sums in our DFT code (102 atoms): 601 s on 16 vCPUs (AMD EPYC)."]}